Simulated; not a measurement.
{"formula": "GeSi3", "space_group": "P-4m2", "property": "point defect", "of": {"defect": "B on Ge's site"}, "method": {"name": "HSE06 supercell at one k-point, with the atoms relaxed from where r²SCAN left them after a search in PBEsol, and corrected for its size, with r²SCAN's changes of energy in a larger supercell of 96 atoms", "program": "VASP 6.6.1, with our DFT code for the band gap and the permittivities, and pydefect 0.10.1 for the correction", "known_error": "Only two deep acceptors' levels were checked, which were 0.06 and 0.13 eV deeper than measured; those tests had no larger supercell and no relaxation in the hybrid."}, "notes": ["Charges from +1 to −1 were calculated, in a supercell of 48 atoms whose images lie 10.3 Å apart. There, at one mean-value k-point, away from Γ, VASP relaxed six defect structures with PBEsol, and then, with r²SCAN, the best at each charge that the defect held. A relaxation stops, often at its first step in the second functional, once it is predicted to gain under 4 meV more in the first or 8 meV in the second, and that gain is counted. One that runs out of steps may have up to 50 meV left. The size correction (after Kumagai and Oba) uses a static permittivity of 12.3.", "Only the nearest neighbours are listed, so longer bonds may be left out.", "A shallow level's depth isn't the hybrid's own, since the model takes its mass and permittivity from the study in r²SCAN."], "caution": "Some of these results are doubtful; see the notes after them.", "structure": {"cell": {"a": 3.885, "c": 5.493}, "sites": [["Ge", "1a", 0, 0, 0], ["Si", "1c", 0.5, 0.5, 0.5], ["Si", "2g", 0, 0.5, 0.2549]], "relaxed_in": "r²SCAN", "starting_structure": "an ordered model of a disordered alloy, made by putting other elements into a structure from the Materials Project or the Crystallography Open Database and relaxing it with the learned potential PET-OMat"}, "values": {"host_band_gap_eV": 0.93, "stable_charges": [0, -1], "transition_levels": [{"charges": "0/-1", "above_valence_band_eV": 0.03, "below_conduction_band_eV": 0.9, "kind": "shallow acceptor"}]}, "ground_state": {"method": "r²SCAN", "program": "our DFT code", "energy_above_hull_meV_per_atom": 8, "magnetic_order": "none"}, "notes_on_the_results": {"notes": ["VASP then relaxed the perfect cell and two of the defect's structures in HSE06, on the same lattice. The perfect cell's atoms hardly moved. The valence-band top is the perfect cell's highest level, moved by r²SCAN's step from its k-point to the true top, and the gap of 0.9 eV is HSE06's by our DFT code.", "With r²SCAN, VASP also relaxed the states that are stable or nearly so in a larger supercell, of 96 atoms whose images lie 13.5 Å apart, and corrected them likewise. That changed their energies by −0.04 eV at −1. HSE06 wasn't run in that cell, and its energies at those charges are given the same changes.", "As the Fermi level rises through the gap, the defect's charge goes from 0 to −1. (0/−1) is shallow: no deeper state of its hole was found, and a hydrogen-like model with a calculated band mass of 0.31 free-electron masses binds it by roughly 0.027 eV. No positive state was found to be stable in the gap.", "Counting from the valence-band top, the study from r²SCAN's energies, in the same gap, has (0/−1) shallow, about 0.027 eV from the valence-band top by a hydrogen-like model.", "At a charge of −1, it has 4 Si at 2.08 Å, where Ge had 4 Si at 2.39 Å.", "In HSE06 some of the charge is in a band at a charge of 0, so that state is left out.", "The defect's own relaxation in HSE06 gained 0.01 eV at −1.", "These further numbers aren't settled. A state at a charge of 0 isn't counted, since some of the charge is in a band. If it is counted, then by HSE06's own states, at 0 and −1, (0/−1) lies 0.12 eV above the valence-band top. The energy of so spread a hole depends on the cell. At its one k-point, the perfect crystal's highest filled level lies 0.22 eV below the valence-band top, and the hole gains up to 0.13 eV by exchange with itself.", "The remaining notes are on the crystal's structure and ground state.", "At its size, the gap in r²SCAN is typically 20 to 40% too narrow, by our tests, and can be under half the real one."]}, "run_times": {"this_property": ["Our DFT code, r²SCAN single point (4 atoms, 108 k-points): 3 s on 4 vCPUs (AMD EPYC).", "Our DFT code, HSE06 single point with band energies (4 atoms, 245 k-points, bands at 4 k-points): 32 s on 16 vCPUs (AMD EPYC).", "Our DFT code, r²SCAN single point with band energies (4 atoms, 216 k-points, bands at 4 k-points): 5 s on 4 vCPUs (AMD EPYC).", "Our DFT code, r²SCAN DFPT Γ-point phonons, permittivity and Born charges with their ground state (4 atoms, 256 k-points, 1,372-point k-mesh for the density and further k-points of its own for the field's response): 28 s on 4 vCPUs (AMD EPYC).", "pydefect, finite-size charge corrections, 7 runs: 2 s each on 4 vCPUs (AMD EPYC), summing to 14 s.", "Its runs, timed or not, include those on the perfect crystal, and the semilocal search for the defect's structures."]}}